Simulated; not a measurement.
{"material": "amorphous SiO₂/largely crystalline HfO₂ with an oxide layer of 75% Sc and 25% Ti", "family": "dipole layers between amorphous silica and largely crystalline hafnia", "design": {"dopant": "Ti", "codopant": "Sc", "share": 75}, "added_cations_1e14_per_cm2": {"Sc": 5.44, "Ti": 1.81}, "method": "Learned potentials made this structure. NEP89 quenched the two films, and PET-MAD relaxed them, and then, with every mass set to 25 u, melted the middle of the stack at 5000 K, held it at 3200 K for 4.5 ps, cooled it to 1400 K in 9 ps and then to 100 K, and relaxed it. r²SCAN at 500 eV (PAW, Γ point, dipole correction) then relaxed it for up to 12 steps, towards 0.12 eV/Å. Atoms tagged 0 stayed where the potentials put them, and those tagged 2 moved as one body. The undoped stacks' and crystalline oxides' values were calculated beforehand in the DFT code, with the same PAW files. A threshold shift is the vacuum step of a blank, which is the same stack with a layer of HfO₂, less this stack's.", "check_against_measurements": "This method missed its check: for six elements, differences between mean shifts were 0.32 V off, where 0.25 was allowed and predicting no change gives 0.44. That supports a large change's direction, and not its size. The other quantities are unchecked. Measured with Sc alone, in other stacks: −0.05 V for a whole film of its oxide, with fixed charge taken out (Adachi et al., ECS Transactions 11(4), 157, 2007). Measured with Ti alone, in other stacks: about +0.25 V for 1 nm of its oxide (Maeng et al., Applied Physics Letters 96, 082905, 2010).", "limits": "There is no silicon channel, gate metal or fixed charge, and the layer was put at the interface by hand. The potentials have no explicit long-range electrostatics. PET-MAD's energies favour large dipoles more than r²SCAN's do, so it probably exaggerates differences between layers. The slab's free faces can set its gap. The melt's height is fixed by an assumed volume for each oxide, which the added thickness mostly repeats.", "note": "This is one small glass. Its step scatters from glass to glass by 0.6 to 1.2 V, depending on the layer, so only the mean of many is a prediction. A state's shares are as the DFT code divides it among the atoms, and another division would give other shares.", "zero_of_the_shifts": "The blank only adds HfO₂ to HfO₂, which should shift nothing, yet its vacuum step lies 0.26 ± 0.05 V from that of the stack with no layer, for an unknown cause. So the zero of these shifts is unsure by about that much, and those from the blank were mostly more negative than the measured ones. This layer's mean shift is negative from the blank and positive from the stack with no layer, so the calculation doesn't show which way it moves a threshold.", "threshold_shift_of_all_cells_V": {"mean": -0.134, "standard_error": 0.06, "cells": 128, "mean_from_the_stack_with_no_layer": 0.131}, "r2SCAN": {"vacuum_step_hafnia_less_silica_eV": -2.139, "slab_gap_eV": 2.834, "highest_filled_state_shares": {"O": 0.95, "Si": 0.01, "Hf": 0.01, "Sc": 0.02, "Ti": 0.01}, "lowest_empty_state_shares": {"O": 0.2, "Si": 0.0, "Hf": 0.03, "Sc": 0.01, "Ti": 0.76}, "threshold_shift_V": 0.314, "largest_force_left_eV_per_angstrom": 1.08, "dopants": {"Sc": {"effective_coordination_number": 4.63, "oxygen_bond_angstrom": 2.062, "share_of_its_oxygens_on_Si": 0.39, "share_of_its_oxygens_on_Hf": 0.65}, "Ti": {"effective_coordination_number": 4.56, "oxygen_bond_angstrom": 1.911, "share_of_its_oxygens_on_Si": 0.0, "share_of_its_oxygens_on_Hf": 1.0}}, "Si_O_Si_bridges": 44, "oxygens_on_one_Si": 8, "O_O_bonds": 0}, "structure_from_the_learned_potentials": {"cell_angstrom": [10.5, 10.5, 29.0], "elements": "O Si O O O O O O Si Si O O O Si O O O Si O O Si O O O Si Si O Si Si Si Si O O O O O O Si Si O Si O Si O O O O O Si Si O O O Si O O O Si O O Si O Si O O Si Si O O O O O Hf O O O Hf O O O O O O O O O Hf O Hf O O O O O O O Hf O O O O O Hf O Hf O O O Hf O Hf Hf Hf O O O Hf O Hf Hf O O O Hf Hf O Hf O Hf O O Hf O O O Hf O Hf Hf Hf O Hf O O O O Sc O O O Sc O Ti O O O Sc O O O Sc Ti Sc Sc O", "tags": "110000110001111101010001101100011000100010010101110001001001010101101000212111222211222212122122111221111212222212121111211221222122111112122111111111111111111111111", "positions_angstrom": [[9.781, 5.716, 12.516], [0.804, 1.102, 9.455], [7.84, 9.416, 5.855], [8.157, 5.403, 7.644], [1.144, 0.239, 6.101], [3.814, 4.537, 5.842], [6.531, 8.82, 10.448], [6.787, 0.842, 9.861], [5.002, 1.686, 6.377], [2.759, 5.348, 6.804], [5.724, 2.92, 5.631], [2.916, 1.881, 11.529], [4.367, 10.4, 10.142], [3.09, 0.268, 11.157], [7.699, 6.508, 10.949], [5.745, 7.329, 12.413], [7.448, 3.324, 9.152], [8.692, 5.337, 11.436], [1.737, 1.59, 8.223], [0.587, 2.393, 12.882], [8.158, 5.497, 6.016], [0.932, 2.723, 5.903], [3.029, 6.828, 6.223], [9.344, 4.842, 10.038], [9.695, 9.038, 11.926], [9.995, 9.21, 8.907], [9.676, 8.633, 10.354], [1.56, 2.836, 11.625], [6.322, 9.556, 6.421], [4.019, 7.942, 6.839], [8.679, 4.283, 8.694], [5.058, 5.815, 10.263], [0.526, 8.358, 12.493], [1.177, 5.092, 6.703], [6.14, 9.698, 8.038], [0.122, 8.522, 5.858], [9.201, 1.584, 14.412], [4.744, 5.787, 8.701], [5.435, 4.437, 6.085], [9.903, 0.354, 8.956], [4.656, 6.227, 11.834], [5.652, 0.36, 5.76], [0.051, 3.935, 6.481], [5.07, 4.815, 12.57], [9.838, 3.474, 7.876], [5.666, 2.905, 10.825], [8.956, 8.503, 7.894], [1.693, 0.019, 10.316], [10.343, 1.057, 13.377], [6.254, 2.279, 9.378], [4.578, 7.365, 8.275], [5.369, 8.294, 6.007], [9.338, 4.465, 5.527], [7.052, 7.837, 11.601], [8.583, 6.984, 5.616], [2.973, 9.179, 6.748], [0.598, 2.422, 10.352], [1.333, 9.26, 6.705], [5.412, 1.902, 7.922], [1.84, 4.377, 11.817], [9.041, 8.372, 6.272], [3.165, 9.908, 12.51], [1.845, 1.586, 6.604], [8.231, 8.525, 12.501], [5.596, 4.886, 7.648], [6.132, 3.642, 12.218], [5.878, 10.019, 9.615], [3.397, 1.702, 6.194], [6.926, 7.03, 18.364], [3.217, 5.222, 8.387], [0.969, 8.95, 8.262], [6.674, 5.241, 5.387], [6.531, 7.626, 23.187], [0.89, 0.167, 14.225], [10.487, 5.888, 23.56], [4.271, 0.454, 17.824], [6.231, 7.26, 16.362], [9.378, 2.421, 19.91], [2.429, 9.384, 23.607], [5.234, 9.375, 23.557], [2.748, 4.128, 21.784], [0.028, 4.139, 21.597], [4.064, 9.343, 19.868], [1.577, 2.36, 16.395], [2.43, 5.878, 23.601], [8.004, 0.629, 21.796], [6.53, 0.627, 23.183], [7.676, 9.38, 23.613], [0.494, 3.888, 19.598], [0.034, 0.631, 21.6], [5.38, 5.759, 15.534], [10.48, 2.391, 23.551], [2.753, 0.629, 21.792], [8.162, 6.451, 16.206], [5.284, 7.621, 21.598], [8.006, 7.634, 21.802], [3.073, 9.252, 17.689], [1.461, 2.149, 19.612], [6.653, 9.434, 19.666], [5.277, 4.125, 21.591], [2.424, 2.383, 23.602], [5.842, 9.107, 15.818], [5.644, 0.602, 19.439], [9.861, 9.318, 19.889], [3.211, 2.404, 17.697], [0.036, 7.645, 21.607], [10.288, 8.814, 15.911], [8.0, 4.135, 21.79], [3.868, 5.878, 22.074], [7.671, 2.38, 23.602], [9.118, 5.884, 22.086], [1.28, 4.132, 23.18], [2.858, 5.903, 18.286], [5.283, 0.622, 21.596], [1.973, 7.772, 18.51], [5.233, 5.871, 23.552], [5.476, 7.871, 19.569], [9.636, 1.114, 17.642], [0.227, 7.485, 19.53], [10.363, 6.9, 15.709], [5.229, 2.379, 23.549], [9.982, 6.924, 17.783], [6.739, 2.32, 19.662], [1.286, 7.634, 23.19], [1.28, 0.632, 23.185], [4.377, 5.869, 19.875], [3.869, 9.379, 22.079], [7.676, 5.876, 23.611], [9.113, 2.384, 22.077], [1.455, 5.757, 19.806], [10.486, 9.392, 23.571], [3.864, 2.379, 22.072], [4.194, 2.388, 19.737], [7.47, 3.197, 16.123], [9.235, 5.979, 19.93], [8.117, 2.474, 18.033], [6.798, 0.931, 17.632], [6.526, 4.128, 23.179], [0.081, 0.69, 19.395], [9.122, 9.384, 22.091], [2.754, 7.631, 21.795], [5.521, 3.993, 19.49], [10.055, 4.508, 15.208], [2.035, 4.023, 18.197], [7.283, 4.432, 18.511], [7.745, 4.142, 12.144], [5.589, 3.812, 15.523], [3.191, 6.764, 12.104], [2.566, 9.452, 15.845], [4.436, 2.238, 16.026], [0.532, 0.109, 16.228], [1.488, 10.435, 18.118], [8.402, 5.918, 18.111], [1.339, 6.966, 14.365], [9.72, 0.15, 12.182], [1.486, 5.747, 16.626], [2.013, 8.975, 13.806], [9.846, 4.052, 17.861], [4.45, 4.17, 17.768], [6.322, 2.95, 13.711], [5.598, 0.514, 16.157], [0.714, 4.024, 16.499], [1.283, 6.171, 12.506], [8.488, 3.368, 14.353], [4.435, 7.533, 17.734]]}, "structure_after_r2SCAN": {"cell_angstrom": [10.5, 10.5, 29.0], "elements": "O Si O O O O O O Si Si O O O Si O O O Si O O Si O O O Si Si O Si Si Si Si O O O O O O Si Si O Si O Si O O O O O Si Si O O O Si O O O Si O O Si O Si O O Si Si O O O O O Hf O O O Hf O O O O O O O O O Hf O Hf O O O O O O O Hf O O O O O Hf O Hf O O O Hf O Hf Hf Hf O O O Hf O Hf Hf O O O Hf Hf O Hf O Hf O O Hf O O O Hf O Hf Hf Hf O Hf O O O O Sc O O O Sc O Ti O O O Sc O O O Sc Ti Sc Sc O", "tags": "110000110001111101010001101100011000100010010101110001001001010101101000212111222211222212122122111221111212222212121111211221222122111112122111111111111111111111111", "positions_angstrom": [[9.725, 5.447, 12.697], [0.863, 1.005, 9.463], [7.84, 9.416, 5.855], [8.157, 5.403, 7.644], [1.144, 0.239, 6.101], [3.814, 4.537, 5.842], [6.783, 8.765, 10.364], [6.755, 0.865, 9.897], [5.002, 1.686, 6.377], [2.759, 5.348, 6.804], [5.724, 2.92, 5.631], [3.114, 1.579, 11.558], [4.467, 10.141, 10.164], [3.171, -0.009, 11.106], [7.67, 6.32, 11.172], [5.701, 7.478, 12.306], [7.448, 3.324, 9.152], [8.622, 5.088, 11.577], [1.737, 1.59, 8.223], [0.993, 1.763, 13.144], [8.158, 5.497, 6.016], [0.932, 2.723, 5.903], [3.029, 6.828, 6.223], [9.301, 4.756, 10.126], [9.799, 8.775, 11.803], [9.995, 9.21, 8.907], [9.651, 8.44, 10.242], [1.719, 2.406, 11.801], [6.322, 9.556, 6.421], [4.019, 7.942, 6.839], [8.679, 4.283, 8.694], [5.103, 5.834, 10.243], [0.566, 7.865, 12.168], [1.177, 5.092, 6.703], [6.14, 9.698, 8.038], [0.122, 8.522, 5.858], [9.174, 1.008, 14.209], [4.744, 5.787, 8.701], [5.435, 4.437, 6.085], [9.903, 0.354, 8.956], [4.723, 6.272, 11.786], [5.652, 0.36, 5.76], [0.051, 3.935, 6.481], [5.191, 4.896, 12.555], [9.838, 3.474, 7.876], [5.465, 2.999, 10.606], [8.956, 8.503, 7.894], [1.804, -0.124, 10.206], [10.452, 0.524, 13.327], [6.228, 2.283, 9.32], [4.578, 7.365, 8.275], [5.369, 8.294, 6.007], [9.338, 4.465, 5.527], [7.128, 7.784, 11.596], [8.583, 6.984, 5.616], [2.973, 9.179, 6.748], [0.678, 2.182, 10.552], [1.333, 9.26, 6.705], [5.412, 1.902, 7.922], [1.946, 3.956, 11.976], [9.041, 8.372, 6.272], [3.14, 9.581, 12.423], [1.845, 1.586, 6.604], [8.333, 8.428, 12.487], [5.596, 4.886, 7.648], [5.953, 3.548, 12.061], [5.992, 9.955, 9.624], [3.397, 1.702, 6.194], [6.221, 5.426, 17.649], [3.217, 5.222, 8.387], [0.969, 8.95, 8.262], [6.674, 5.241, 5.387], [5.924, 6.03, 22.581], [0.595, -0.811, 14.016], [9.88, 4.291, 22.954], [3.504, -0.99, 17.455], [5.293, 5.584, 15.738], [8.737, 0.865, 19.319], [1.822, 7.787, 23.001], [4.627, 7.779, 22.95], [2.14, 2.532, 21.177], [-0.579, 2.543, 20.991], [3.384, 7.705, 19.271], [0.841, 0.886, 15.936], [1.822, 4.281, 22.995], [7.396, -0.967, 21.19], [5.922, -0.97, 22.577], [7.068, 7.784, 23.007], [-0.241, 2.426, 18.941], [-0.573, -0.966, 20.994], [4.1, 4.157, 15.199], [9.872, 0.794, 22.945], [2.146, -0.968, 21.186], [7.003, 4.324, 15.497], [4.677, 6.024, 20.992], [7.399, 6.037, 21.196], [2.395, 7.767, 17.318], [0.789, 0.637, 18.881], [5.992, 7.843, 19.075], [4.67, 2.529, 20.984], [1.816, 0.786, 22.996], [5.217, 7.444, 15.216], [4.992, -0.96, 18.868], [9.182, 7.741, 19.294], [2.462, 0.862, 17.216], [-0.571, 6.048, 21.001], [9.825, 7.389, 15.276], [7.393, 2.538, 21.184], [3.26, 4.281, 21.468], [7.063, 0.783, 22.996], [8.511, 4.287, 21.48], [0.673, 2.536, 22.574], [2.185, 4.441, 17.668], [4.676, -0.974, 20.989], [1.162, 6.235, 17.782], [4.625, 4.275, 22.946], [4.886, 6.259, 18.951], [8.838, -0.505, 17.118], [-0.6, 5.87, 18.814], [10.236, 5.553, 14.793], [4.621, 0.782, 22.943], [9.139, 5.354, 16.981], [6.089, 0.708, 19.135], [0.678, 6.037, 22.584], [0.673, -0.964, 22.579], [3.738, 4.283, 19.254], [3.262, 7.782, 21.473], [7.068, 4.28, 23.005], [8.506, 0.787, 21.471], [0.772, 4.276, 19.171], [9.878, 7.795, 22.965], [3.257, 0.783, 21.466], [3.537, 0.838, 19.273], [6.709, 1.56, 15.642], [8.658, 4.296, 19.314], [7.325, 0.827, 17.448], [5.973, -0.657, 17.033], [5.918, 2.531, 22.572], [-0.609, -0.844, 18.842], [8.515, 7.787, 21.485], [2.147, 6.035, 21.189], [4.878, 2.409, 18.926], [9.471, 3.576, 14.698], [1.34, 2.594, 17.567], [6.638, 2.823, 18.006], [7.628, 3.862, 12.137], [4.779, 2.298, 15.159], [3.198, 6.696, 12.0], [2.641, 8.297, 15.429], [3.672, 0.648, 15.423], [-0.334, -1.252, 15.764], [0.737, 8.892, 17.495], [7.669, 4.255, 17.212], [1.457, 6.143, 13.995], [9.958, -0.094, 11.897], [1.04, 4.272, 15.894], [2.089, 8.288, 13.466], [9.17, 2.526, 17.151], [3.836, 2.444, 17.216], [5.845, 2.475, 13.298], [4.595, -1.189, 15.607], [0.104, 2.601, 15.841], [1.36, 5.798, 12.068], [7.786, 2.507, 14.24], [3.711, 6.036, 17.199]]}, "run_times": ["melt and quench of 2 cells with the learned potential PET-MAD, 64 runs (165 atoms): 2,443 to 5,454 s each on 4 vCPUs (AMD EPYC, Intel Xeon).", "r²SCAN relaxation, 128 runs (165 atoms): 82 to 1,142 s each on 16 vCPUs (AMD EPYC, Intel Xeon).", "HSE06 single point, 4 runs (165 atoms): 401 to 666 s each on 16 vCPUs (AMD EPYC)."]}